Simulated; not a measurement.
{"formula": "Na2Mg(CO3)2", "space_group": "R-3", "property": "the elastic constants, and the bulk, shear and Young's moduli", "method": {"name": "small strains, starting from the crystal as relaxed in optB86b-vdW", "program": "VASP 6.6.1", "run_in": "optB86b-vdW", "as_run": ["VASP strained the relaxed crystal, in optB86b-vdW."], "by_quantity": ["bulk modulus: optB86b-vdW, Hill's mean"], "in_general": "The cell is strained slightly along each independent direction, its atoms are relaxed, and the elastic constants are read from the stresses, in the ground state's own method and magnetic order. The moduli are Hill's means for a dense polycrystal at 0 K. They say how a perfect crystal gives at first, and nothing of when it yields or breaks. Our DFT code, VASP or ABINIT gives the forces and stresses, and our own scripts fit the constants to them. Outside our DFT code they also relax the atoms, and they correct VASP's stress for its cutoff."}, "notes": ["VASP strained the relaxed crystal, in optB86b-vdW."], "caution": "Some of these results are doubtful; see the notes after them.", "values": {"bulk_modulus_in_GPa": 73, "shear_modulus_in_GPa": 39, "Young's_modulus_in_GPa": 100}, "structure": {"cell": {"a": 4.954, "c": 16.299}, "sites": [["Na", "6c", 0, 0, 0.1977], ["Mg", "3a", 0, 0, 0], ["C", "6c", 0, 0, 0.4096], ["O", "18f", 0.0433, 0.448, 0.2557]], "relaxed_in": "optB86b-vdW", "starting_structure": "a measured one from the Crystallography Open Database"}, "notes_on_the_results": {"notes": ["Elastic constants in GPa (atoms relaxed under strains of about 1%, x along a and y in the plane of a and b): C₁₁ = 178, C₁₂ = 47.3, C₁₃ = 33.3, C₃₃ = 102, C₄₄ = 23.9, C₁₄ = −12.7, C₁₅ = 5.6.", "A polycrystal, by Hill's mean: bulk modulus 73.2 GPa, shear modulus 39.2 GPa, Young's modulus 99.8 GPa, Poisson's ratio 0.27. The crystal is so anisotropic that the mean is only a rough guide, since Reuss's and Voigt's bounds put the shear modulus between 32.8 and 45.6 GPa."]}, "run_times": {"this_calculation": ["The learned potential PET-OMat, finite-difference Hessian to precondition DFT's relaxation, 5 runs (11 atoms): 8 to 12 s each on 4 vCPUs (Intel Xeon), summing to 54 s.", "VASP, optB86b-vdW relaxation in a fixed cell for the elastic constants, 5 runs (11 atoms, 196 k-points): from 1.7 min (2 steps) to 4.2 min (3 steps) on 16 vCPUs (AMD EPYC), summing to 18 min.", "Together these used 4.8 vCPU-hours."]}}